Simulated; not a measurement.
{"material": "amorphous Y₀.₆Ti₀.₄O₁.₇ on GaN", "family": "amorphous insulators on GaN and silicon carbide", "design": {"channel": "GaN", "host": "Y", "guest": "Ti", "share": 0.4, "nitrogen": 0}, "what": "one cell of amorphous Y₀.₆Ti₀.₄O₁.₇", "formula": "Ti15Y22O63", "method": "Quenched from the melt with the learned potential PET-MAD, which also gave the vibrations, and relaxed with its cell in r²SCAN (our DFT code). The gap with vibrations is from one snapshot, so its difference from the gap at rest is noisy. A gap is at Γ. It passes over one filled level for every 20 anions, and up to as many empty ones that are spread over fewer than ten atoms. The optical permittivity is from r²SCAN in VASP.", "check_against_measurements": {"summary": "Barriers for holes were compared with 18 photoemission values from three groups, mostly of simple oxides on GaN. A change of insulator within one group's values was 0.63 eV off, against 1.03 eV for predicting no change, but among the metal oxides alone it was hardly better than predicting no change. Barriers for electrons failed the same check (1.6 eV off, no better than no change), and oxynitrides, the interface's own dipole and the other properties are unchecked.", "properties": {"barrier for holes": {"bar": "missed, with an error in a change of 0.63 eV, where 0.5 was allowed and predicting no change gives 1.03", "least_change_taken_as_resolved": "0.65 eV"}}, "failed": {"barrier for electrons": "an error in a change of 1.63 eV, against a bar of 0.50 and 1.60 for predicting no change"}}, "known_limit": "Against 12 measured cases on GaN and SiC, ten of this method's conduction edges were within about 0.8 eV, as often high as low. MgO's was about 3 eV too low, and that of an oxide of Al and Ti 1.5 eV too high. So a change in the barrier for electrons between insulators was no better than predicting none.", "caveats": ["By our own rule, a cell is partly crystallised if its cations' strongest Bragg peak is over half a perfect crystal's. Glassy ones have 0.15 to 0.4 of it, and some lie between.", "The hybrid's gaps of these glasses can miss those of real films by about 2 eV either way. Silica's is 9.9 eV against a measured 8.9 (Afanas'ev and Stesmans, 2000), and MgO's barriers on GaN are 2.3 eV for holes and 0.1 for electrons, against a measured 1.2 and 2.8 (Supardan and colleagues, 2019)."], "quench_ps": 13.8, "partly_crystallised": false, "density_g_cm3": 4.488, "optical_permittivity_zz": 4.181, "gap_ev": {"r2scan": 3.539, "hse06": 4.575, "dielectric_dependent_pbe0": 5.238, "dielectric_dependent_pbe0_with_vibrations": 5.171}, "cations": {"Ti": {"anions_around": 5.333, "median_bond_angstrom": 1.918}, "Y": {"anions_around": 6.818, "median_bond_angstrom": 2.315}}, "largest_force_left_ev_angstrom": 0.054, "structure_from_learned_potential": {"lattice_angstrom": [[11.073, 0.0, 0.0], [0.0, 11.073, 0.0], [0.0, 0.0, 11.073]], "sites_fractional": [["O", 0.9748, 0.7084, 0.2665], ["Ti", 0.6566, 0.4464, 0.7296], ["Y", 0.9896, 0.5449, 0.3904], ["O", 0.7797, 0.0254, 0.0956], ["Ti", 0.7931, 0.3753, 0.5107], ["O", 0.6223, 0.3922, 0.285], ["O", 0.5657, 0.8162, 0.6686], ["Ti", 0.1999, 0.2265, 0.278], ["O", 0.8365, 0.2067, 0.9196], ["Y", 0.8741, 0.5952, 0.8809], ["Y", 0.1946, 0.9402, 0.4507], ["O", 0.2258, 0.6259, 0.1493], ["O", 0.7832, 0.9388, 0.5725], ["O", 0.4846, 0.8547, 0.2018], ["O", 0.3714, 0.9778, 0.5527], ["Y", 0.3609, 0.7685, 0.6491], ["O", 0.9399, 0.4357, 0.2177], ["O", 0.1214, 0.0922, 0.0418], ["Y", 0.7195, 0.1117, 0.6705], ["O", 0.9894, 0.856, 0.0942], ["O", 0.5749, 0.1217, 0.5215], ["Ti", 0.0836, 0.9444, 0.9751], ["O", 0.0458, 0.3186, 0.9928], ["O", 0.1379, 0.1959, 0.8133], ["O", 0.7416, 0.4269, 0.895], ["O", 0.7049, 0.9522, 0.8061], ["O", 0.4345, 0.7418, 0.4632], ["O", 0.6845, 0.9889, 0.3339], ["O", 0.9553, 0.3849, 0.526], ["Y", 0.9285, 0.1706, 0.0961], ["Y", 0.1065, 0.4664, 0.1145], ["Y", 0.4431, 0.3965, 0.1952], ["O", 0.1499, 0.0749, 0.5963], ["O", 0.7643, 0.5734, 0.1138], ["O", 0.2178, 0.8647, 0.0595], ["O", 0.1594, 0.4277, 0.3039], ["Y", 0.6165, 0.1915, 0.3359], ["O", 0.0404, 0.193, 0.2692], ["Y", 0.604, 0.704, 0.0705], ["O", 0.9328, 0.7544, 0.7542], ["O", 0.9972, 0.9757, 0.4422], ["O", 0.6096, 0.2009, 0.8449], ["O", 0.7232, 0.5909, 0.7407], ["Y", 0.9582, 0.297, 0.7882], ["Ti", 0.4525, 0.2518, 0.8799], ["O", 0.6027, 0.9031, 0.0043], ["Y", 0.3672, 0.7007, 0.2839], ["Y", 0.3815, 0.1885, 0.5262], ["Ti", 0.6344, 0.9589, 0.1772], ["O", 0.002, 0.4931, 0.7779], ["Y", 0.5914, 0.5727, 0.4076], ["Y", 0.8513, 0.8512, 0.3871], ["O", 0.79, 0.5014, 0.3834], ["Ti", 0.7773, 0.4405, 0.2131], ["O", 0.4028, 0.2008, 0.7272], ["O", 0.685, 0.7428, 0.4508], ["Y", 0.3565, 0.0065, 0.1227], ["Y", 0.0734, 0.6463, 0.661], ["O", 0.2004, 0.8116, 0.2964], ["O", 0.7925, 0.2323, 0.4371], ["O", 0.7478, 0.7999, 0.2011], ["O", 0.424, 0.2607, 0.3435], ["Y", 0.5624, 0.9074, 0.4854], ["Ti", 0.3371, 0.4487, 0.7466], ["O", 0.1708, 0.8157, 0.6069], ["O", 0.141, 0.9258, 0.8267], ["Ti", 0.1913, 0.2367, 0.9584], ["O", 0.1589, 0.5591, 0.5008], ["Y", 0.2766, 0.0478, 0.7491], ["Ti", 0.7833, 0.9324, 0.951], ["O", 0.4979, 0.43, 0.784], ["Ti", 0.2527, 0.4411, 0.4438], ["Ti", 0.5481, 0.855, 0.8377], ["Ti", 0.6985, 0.2884, 0.9674], ["O", 0.2958, 0.3655, 0.89], ["O", 0.3844, 0.5115, 0.3743], ["O", 0.9991, 0.6247, 0.0411], ["O", 0.9285, 0.6942, 0.5163], ["Ti", 0.8787, 0.7208, 0.1277], ["O", 0.7946, 0.7644, 0.9713], ["O", 0.6322, 0.4548, 0.5599], ["Y", 0.7651, 0.7526, 0.6384], ["O", 0.918, 0.1368, 0.6637], ["O", 0.1997, 0.2586, 0.4448], ["O", 0.3489, 0.1344, 0.9527], ["O", 0.3953, 0.9001, 0.8111], ["Ti", 0.1292, 0.76, 0.1598], ["O", 0.7643, 0.2887, 0.1309], ["O", 0.7686, 0.324, 0.6791], ["O", 0.5297, 0.3246, 0.0217], ["O", 0.2818, 0.5999, 0.731], ["Y", 0.9959, 0.9499, 0.6821], ["O", 0.509, 0.5919, 0.197], ["O", 0.3234, 0.3863, 0.5957], ["Y", 0.0044, 0.1767, 0.481], ["O", 0.2557, 0.3016, 0.1312], ["O", 0.5378, 0.0909, 0.1722], ["O", 0.5328, 0.7049, 0.8898], ["O", 0.2646, 0.0706, 0.2851], ["O", 0.9323, 0.9849, 0.8996]]}, "structure_after_r2scan": {"lattice_angstrom": [[11.028, 0.009, -0.13], [0.009, 11.01, 0.013], [-0.13, 0.013, 11.222]], "sites_fractional": [["O", 0.9737, 0.7126, 0.2692], ["Ti", 0.6592, 0.4465, 0.7284], ["Y", 0.9915, 0.5474, 0.3905], ["O", 0.7656, 0.034, 0.1008], ["Ti", 0.7965, 0.3774, 0.5133], ["O", 0.6253, 0.3859, 0.282], ["O", 0.568, 0.8147, 0.6684], ["Ti", 0.1957, 0.2288, 0.2793], ["O", 0.8342, 0.212, 0.9121], ["Y", 0.8767, 0.601, 0.879], ["Y", 0.1964, 0.938, 0.4467], ["O", 0.2233, 0.6216, 0.1531], ["O", 0.7864, 0.9374, 0.5754], ["O", 0.4801, 0.8537, 0.1952], ["O", 0.3727, 0.9719, 0.5502], ["Y", 0.3631, 0.7651, 0.6424], ["O", 0.942, 0.4429, 0.2227], ["O", 0.135, 0.0879, 0.0457], ["Y", 0.7243, 0.1128, 0.6744], ["O", 0.9917, 0.8533, 0.0958], ["O", 0.5754, 0.1202, 0.5278], ["Ti", 0.0829, 0.9435, 0.9754], ["O", 0.0483, 0.3151, 0.9914], ["O", 0.1393, 0.194, 0.8159], ["O", 0.7405, 0.4341, 0.894], ["O", 0.7036, 0.9566, 0.8105], ["O", 0.4355, 0.7424, 0.4596], ["O", 0.6783, 0.987, 0.3357], ["O", 0.96, 0.3877, 0.5289], ["Y", 0.9289, 0.1608, 0.0841], ["Y", 0.1039, 0.4633, 0.1158], ["Y", 0.4435, 0.3917, 0.1946], ["O", 0.1573, 0.0787, 0.5894], ["O", 0.7605, 0.5753, 0.1203], ["O", 0.2174, 0.8581, 0.0548], ["O", 0.1628, 0.4264, 0.3028], ["Y", 0.6133, 0.1894, 0.3455], ["O", 0.0372, 0.1934, 0.2655], ["Y", 0.6007, 0.7054, 0.0725], ["O", 0.9347, 0.7539, 0.7522], ["O", 0.9967, 0.9742, 0.4464], ["O", 0.6113, 0.2067, 0.8409], ["O", 0.7251, 0.592, 0.7387], ["Y", 0.9622, 0.2969, 0.789], ["Ti", 0.4531, 0.2475, 0.8797], ["O", 0.599, 0.9052, 0.004], ["Y", 0.3679, 0.6997, 0.2811], ["Y", 0.376, 0.1841, 0.5293], ["Ti", 0.6248, 0.9629, 0.1782], ["O", 0.0035, 0.4951, 0.7795], ["Y", 0.5938, 0.5696, 0.4033], ["Y", 0.8468, 0.8507, 0.3846], ["O", 0.7912, 0.4994, 0.3846], ["Ti", 0.7788, 0.4382, 0.2132], ["O", 0.3992, 0.1952, 0.7286], ["O", 0.6855, 0.7422, 0.4488], ["Y", 0.3437, 0.0098, 0.1269], ["Y", 0.0757, 0.6425, 0.6605], ["O", 0.2041, 0.8163, 0.2904], ["O", 0.7937, 0.2335, 0.4419], ["O", 0.747, 0.8034, 0.1988], ["O", 0.424, 0.2622, 0.3506], ["Y", 0.5619, 0.9078, 0.4885], ["Ti", 0.3373, 0.4454, 0.7449], ["O", 0.1701, 0.8172, 0.607], ["O", 0.1231, 0.9321, 0.8239], ["Ti", 0.1957, 0.2351, 0.9595], ["O", 0.1643, 0.5625, 0.4976], ["Y", 0.2712, 0.043, 0.7508], ["Ti", 0.7742, 0.9366, 0.9588], ["O", 0.4992, 0.4299, 0.7779], ["Ti", 0.2574, 0.4418, 0.4421], ["Ti", 0.5484, 0.8534, 0.8351], ["Ti", 0.6993, 0.2945, 0.965], ["O", 0.2997, 0.3616, 0.8879], ["O", 0.3891, 0.5109, 0.3736], ["O", 0.9956, 0.6228, 0.0447], ["O", 0.9306, 0.6961, 0.5163], ["Ti", 0.8766, 0.7198, 0.1302], ["O", 0.7956, 0.768, 0.9738], ["O", 0.6358, 0.4567, 0.5587], ["Y", 0.7663, 0.7485, 0.6336], ["O", 0.9239, 0.1354, 0.6622], ["O", 0.197, 0.2614, 0.4438], ["O", 0.3522, 0.1304, 0.9529], ["O", 0.3922, 0.8917, 0.8044], ["Ti", 0.1282, 0.7586, 0.158], ["O", 0.7742, 0.2941, 0.1225], ["O", 0.7736, 0.3259, 0.6799], ["O", 0.5305, 0.323, 0.0196], ["O", 0.2832, 0.5978, 0.7286], ["Y", 0.9954, 0.9433, 0.6595], ["O", 0.5078, 0.589, 0.1953], ["O", 0.3222, 0.3841, 0.5952], ["Y", 0.007, 0.1802, 0.4812], ["O", 0.2567, 0.299, 0.1327], ["O", 0.5263, 0.0938, 0.1796], ["O", 0.5398, 0.7038, 0.8887], ["O", 0.2619, 0.0721, 0.2924], ["O", 0.9267, 0.0033, 0.9365]]}, "run_times": ["r²SCAN and HSE06 on the channel's crystal in our DFT code (4 atoms): 11 s on 16 vCPUs (Intel Xeon).", "melt, quench and vibrations of the glass with PET-MAD, 6 runs (100 atoms): 2,021 to 2,573 s each on 4 vCPUs (AMD EPYC).", "r²SCAN relaxation of the glass in our DFT code, 6 runs (100 atoms): 117 to 569 s each on 16 vCPUs (AMD EPYC, Intel Xeon).", "levels of the glass in our DFT code, once with HSE06 and twice with dielectric-dependent PBE0, 6 runs (100 atoms): 233 to 410 s each on 16 vCPUs (AMD EPYC, Intel Xeon).", "melt and quench of the insulator on the channel with PET-MAD, 10 runs (285 atoms): 504 to 1,901 s each on 16 vCPUs (AMD EPYC, Intel Xeon).", "r²SCAN relaxation of the stack in our DFT code, 10 runs (375 atoms): 374 to 1,716 s each on 16 vCPUs (Intel Xeon)."]}